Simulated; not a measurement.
{"formula": "AgTe", "space_group": "Pnma", "property": "relaxed structure and ground state", "method": {"name": "r²SCAN-L", "program": "VASP 6.6.1", "in_general": "The crystal is relaxed with density functional theory in VASP, a plane-wave PAW code, using r²SCAN-L, a meta-GGA functional that takes the density's Laplacian in place of the orbitals' kinetic energy, with spin. DFT starts from a learned potential's guess (PET-MAD or PET-OMat) where that lies near the starting structure, and from the starting structure too where the guess goes far. A few collinear magnetic orders are tried wherever a moment survives, and the relaxation keeps the starting symmetry unless such an order lowers it. All this is at 0 K, for perfectly ordered crystals, without zero-point energy, spin–orbit coupling, a Hubbard U or long-range dispersion forces. VASP gives the energies, forces and stresses, and our own optimiser moves the atoms and the cell, with the stress corrected for the finite cutoff. With moments it converges badly in VASP at these settings. In our tests on 16 small magnets a tenth of its runs failed, and only four crystals had a result after four or more hours on 16 CPUs. Four elements that it doesn't take here converged in it to energies that seem too low by over 0.1 eV per atom, and a compound could do the same.", "caveats": ["Spin–orbit coupling, which is left out, may narrow or close this gap. In our tests on 257 tellurides, pooled over methods from PBE and r²SCAN to hybrids and G₀W₀, it took 0.2 eV off the gap in the median, and up to 0.6.", "In our tests this functional took one or more elements, which it isn't run on, to energies that seem too low by over 0.1 eV per atom. A compound could do the same."]}, "values": {"volume_Å3_per_atom": 27.17, "density_g_per_cm3": 7.19, "formation_energy_eV_per_atom": -0.059, "band_gap_eV": 0.51, "least_direct_gap_eV": 0.51, "magnetic_order": "none"}, "structure": {"cell": {"a": 20.286, "b": 8.991, "c": 4.768}, "sites": [["Ag", "4c", 0.0558, 0.25, 0.212], ["Ag", "4c", 0.3416, 0.25, 0.2188], ["Ag", "8d", 0.0687, 0.0001, 0.6139], ["Te", "4c", 0.2369, 0.25, 0.8249], ["Te", "4c", 0.475, 0.25, 0.8025], ["Te", "8d", 0.157, 0.0229, 0.0668]], "relaxed_in": "r²SCAN-L", "starting_structure": "a measured one from the Crystallography Open Database", "before_relaxation": {"space_group": "Pnma", "cell": {"a": 20.1, "b": 8.882, "c": 4.614}, "sites": [["Ag", "4c", 0.0513, 0.25, 0.1669], ["Ag", "4c", 0.3442, 0.25, 0.2433], ["Ag", "8d", 0.0656, 0.0201, 0.6499], ["Te", "4c", 0.2368, 0.25, 0.851], ["Te", "4c", 0.4664, 0.25, 0.8417], ["Te", "8d", 0.1578, 0.0228, 0.0999]]}}, "measured": ["Measured at an unlisted temperature: a = 20.100 Å, b = 8.882 Å and c = 4.614 Å (Bindi et al., American Mineralogist 89, 1043, 2004; COD 9003495). The relaxed volume is 5.6% larger. In the measured cell, the relaxed fractional coordinates put every atom within 0.26 Å of its measured place. One Ag atom's 2 nearest Ag in the measured crystal lie at a mean of 3.04 Å, and in the relaxed one the same atoms lie at a mean of 2.94 Å. Either the calculation or the measurement may be at fault, since published coordinates are often much less sure than the cell."], "notes_on_the_results": {"notes": ["Relaxed AgTe: space group Pnma, 32 atoms in the primitive cell, 27.17 Å³ per atom, 7.19 g/cm³", "Neighbours: Ag1 has 4 Te (1 at 2.84, 1 at 2.95 and 2 at 2.98 Å) and 6 Ag (2 at 2.96, 2 at 3.48 and 2 at 3.64 Å). Ag2 has 5 Te (3 at 2.84 to 2.96 and 2 at 3.36 to 3.59 Å) and 2 Ag at 2.94 Å [3 more Te at 3.88 to 3.96 Å]. Ag3 has 4 Te at 2.81 to 3.17 Å and 5 Ag (3 at 2.94 to 2.99 and 2 at 3.48 to 3.64 Å). Te1 has 2 Ag at 2.84 and 3.59 Å and 2 Te at 2.85 Å. Te2 has 7 Ag (6 at 2.84 to 2.97 and 1 at 3.36 Å). Te3 has 4 Ag at 2.81 to 3.17 Å and 1 Te at 2.85 Å.", "Formation energy: −0.059 eV per atom, from fcc Ag (space group Fm-3m) and trigonal Te (space group P3_121).", "Magnetism: no moments survive from a start with parallel spins.", "Band gap (r²SCAN-L): 0.51 eV, direct, at Γ. The valence bands are as high at a point near k = (0, 0, 0.1), to within 0.01 eV. Spin–orbit coupling, which is left out, may narrow or close this gap. In our tests on 257 tellurides, pooled over methods from PBE and r²SCAN to hybrids and G₀W₀, it took 0.2 eV off the gap in the median, and up to 0.6. Here k is in the reciprocal axes of the conventional cell."]}, "run_times": {"this_calculation": ["The learned potential PET-MAD, first guess at the structure, which DFT may not use (32 atoms): 17 s on 4 vCPUs (Intel Xeon).", "VASP, r²SCAN-L single point, 3 runs (32 atoms): from 35 min (8 k-points, spin-polarised, light settings) to 41 min (48 k-points) on 16 vCPUs (AMD EPYC), summing to 1.9 h.", "The learned potential PET-OMat, finite-difference Hessian to precondition DFT's relaxation (32 atoms): 10 s on 4 vCPUs (Intel Xeon).", "VASP, r²SCAN-L relaxation (32 atoms, 12 k-points, 13 steps): 2.4 h on 16 vCPUs (AMD EPYC).", "VASP, r²SCAN-L single point with band energies (32 atoms, 30 k-points, bands at 86 k-points): 99 min on 16 vCPUs (AMD EPYC).", "Together these used 96 vCPU-hours."]}}